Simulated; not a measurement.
{"series": "on α-cristobalite SiO₂(101) with 4.9 single silanols per nm²: first MMe₄ binds at O–H and loses Me as CH₄; and in this step NH₃ replaces the grafted group's Me with NH₂, releasing CH₄", "what_changes": "the central atom M", "about": "These values are gathered from the members' own records, and the series may have further members that aren't given here. A pair of members is compared in the methods that have both. The methods disagree on it if two put it in opposite orders, each by more than any stated margin, and it's otherwise too close to tell if one is within that margin. Signs are counted likewise. A percentage is null where the mean size is within the margin. Agreement between methods doesn't show that they're right.", "quantities": [{"quantity": "the barrier from the lowest earlier minimum on the surface to the saddle, in eV", "methods_and_checks": ["Plane-wave PAW DFT on slabs in VASP 6.6.1, with no zero-point terms. A learned potential proposed the structures, r²SCAN+rVV10 converged them, and any other method is a single point on those. This sort of step missed our check against measurements. Against 4 measured apparent activation energies, of silanes with silica's OH and of water with Al–CH₃, with zero-point terms added, r²SCAN+rVV10 was off by 0.27 eV on average (31% of their mean size), and too low in 2. On the same structures the error was 0.26 eV (30%) in HSE06-D3(BJ), 0.28 eV (33%) in rev-vdW-DF2, 0.48 eV (56%) in RPBE. Of 5 differences over 0.3 eV between those cases, r²SCAN+rVV10 had the right sign in 3, and was off by 0.45 eV (55%) on average. One reference was measured in supercritical CO₂, and one is our slope through two measured rates. No barrier of a metal precursor, or on a nitride, was checked. As a rough test of energies, one molecule's ligand exchanges in r²SCAN+rVV10 released this share of a whole cycle's measured heat, which includes the film's condensation: 72% for Al₂O₃. These checks, and any counts of repeated searches, are from calculations in our DFT code, another code. On our DFT code's structures for 81 cases, VASP's barriers and energies differed from that code's by a mean 0.016 eV in r²SCAN+rVV10 (1.4% of their mean size), by 0.009 eV or less in HSE06-D3(BJ) and RPBE (under 1%), and by 0.031 eV in rev-vdW-DF2 (3%). In the 38 quickest of 64 cases that were repeated whole, r²SCAN+rVV10's values differed by a median 0.013 eV (1%). But three of those searches ended with another path or site, and had values up to fourfold, or 1.5 eV, apart. RPBE has no dispersion term, so can put a state that dispersion binds, as it does a large adsorbed molecule, far too high. The methods' agreement is therefore also counted without it. A value “on a cluster” is a hybrid's on the slab, corrected to the named method on a cluster that is cut from it, and so isn't independent of that hybrid's."], "members": [{"member": "Ge", "r²SCAN+rVV10": 2.29, "CCSD(T) on a cluster": 2.69, "HSE06-D3(BJ)": 2.52, "rev-vdW-DF2": 2.29, "RPBE": 2.66, "ωB97M-V on a cluster": 2.54}, {"member": "Sn", "note": "Its own record lists a doubt.", "r²SCAN+rVV10": 1.54, "CCSD(T) on a cluster": 1.88, "HSE06-D3(BJ)": 1.78, "rev-vdW-DF2": 1.59, "RPBE": 1.9, "ωB97M-V on a cluster": 1.78}], "agreement": {"margin": 0.03, "all methods but CCSD(T) on a cluster and RPBE and ωB97M-V on a cluster": {"on_each_member's_sign": {"agree": 2, "disagree": 0}, "on_each_pair's_order": {"agree": 1, "disagree": 0}}, "all methods": {"on_each_member's_sign": {"agree": 2, "disagree": 0}, "on_each_pair's_order": {"agree": 1, "disagree": 0}}, "HSE06-D3(BJ) against r²SCAN+rVV10": {"on_each_member's_sign": {"agree": 2, "disagree": 0}, "on_each_pair's_order": {"agree": 1, "disagree": 0}, "mean_difference": 0.235, "mean_absolute_difference_as_percent_of_the_mean_size": 12.3, "mean_absolute_difference_in_changes_between_members_as_percent_of_their_mean_size": 1.3}, "rev-vdW-DF2 against r²SCAN+rVV10": {"on_each_member's_sign": {"agree": 2, "disagree": 0}, "on_each_pair's_order": {"agree": 1, "disagree": 0}, "mean_difference": 0.025, "mean_absolute_difference_as_percent_of_the_mean_size": 1.3, "mean_absolute_difference_in_changes_between_members_as_percent_of_their_mean_size": 6.7}, "CCSD(T) on a cluster against r²SCAN+rVV10": {"on_each_member's_sign": {"agree": 2, "disagree": 0}, "on_each_pair's_order": {"agree": 1, "disagree": 0}, "mean_difference": 0.37, "mean_absolute_difference_as_percent_of_the_mean_size": 19.3, "mean_absolute_difference_in_changes_between_members_as_percent_of_their_mean_size": 8.0}, "RPBE against r²SCAN+rVV10": {"on_each_member's_sign": {"agree": 2, "disagree": 0}, "on_each_pair's_order": {"agree": 1, "disagree": 0}, "mean_difference": 0.365, "mean_absolute_difference_as_percent_of_the_mean_size": 19.1, "mean_absolute_difference_in_changes_between_members_as_percent_of_their_mean_size": 1.3}, "ωB97M-V on a cluster against r²SCAN+rVV10": {"on_each_member's_sign": {"agree": 2, "disagree": 0}, "on_each_pair's_order": {"agree": 1, "disagree": 0}, "mean_difference": 0.245, "mean_absolute_difference_as_percent_of_the_mean_size": 12.8, "mean_absolute_difference_in_changes_between_members_as_percent_of_their_mean_size": 1.3}}}, {"quantity": "the largest rise on the whole way from the reactants to the products, any desorption included, in eV", "methods_and_checks": ["Plane-wave PAW DFT on slabs in VASP 6.6.1, with no zero-point terms. A learned potential proposed the structures, r²SCAN+rVV10 converged them, and any other method is a single point on those. This sort of step missed our check against measurements. Against 4 measured apparent activation energies, of silanes with silica's OH and of water with Al–CH₃, with zero-point terms added, r²SCAN+rVV10 was off by 0.27 eV on average (31% of their mean size), and too low in 2. On the same structures the error was 0.26 eV (30%) in HSE06-D3(BJ), 0.28 eV (33%) in rev-vdW-DF2, 0.48 eV (56%) in RPBE. Of 5 differences over 0.3 eV between those cases, r²SCAN+rVV10 had the right sign in 3, and was off by 0.45 eV (55%) on average. One reference was measured in supercritical CO₂, and one is our slope through two measured rates. No barrier of a metal precursor, or on a nitride, was checked. As a rough test of energies, one molecule's ligand exchanges in r²SCAN+rVV10 released this share of a whole cycle's measured heat, which includes the film's condensation: 72% for Al₂O₃. These checks, and any counts of repeated searches, are from calculations in our DFT code, another code. On our DFT code's structures for 81 cases, VASP's barriers and energies differed from that code's by a mean 0.016 eV in r²SCAN+rVV10 (1.4% of their mean size), by 0.009 eV or less in HSE06-D3(BJ) and RPBE (under 1%), and by 0.031 eV in rev-vdW-DF2 (3%). In the 38 quickest of 64 cases that were repeated whole, r²SCAN+rVV10's values differed by a median 0.013 eV (1%). But three of those searches ended with another path or site, and had values up to fourfold, or 1.5 eV, apart. RPBE has no dispersion term, so can put a state that dispersion binds, as it does a large adsorbed molecule, far too high. The methods' agreement is therefore also counted without it. A value “on a cluster” is a hybrid's on the slab, corrected to the named method on a cluster that is cut from it, and so isn't independent of that hybrid's."], "members": [{"member": "Ge", "r²SCAN+rVV10": 2.29, "CCSD(T) on a cluster": 2.69, "HSE06-D3(BJ)": 2.52, "rev-vdW-DF2": 2.29, "RPBE": 2.66, "ωB97M-V on a cluster": 2.54}, {"member": "Sn", "note": "Its own record lists a doubt.", "r²SCAN+rVV10": 1.54, "CCSD(T) on a cluster": 1.88, "HSE06-D3(BJ)": 1.78, "rev-vdW-DF2": 1.59, "RPBE": 1.9, "ωB97M-V on a cluster": 1.78}], "agreement": {"margin": 0.03, "all methods but CCSD(T) on a cluster and RPBE and ωB97M-V on a cluster": {"on_each_member's_sign": {"agree": 2, "disagree": 0}, "on_each_pair's_order": {"agree": 1, "disagree": 0}}, "all methods": {"on_each_member's_sign": {"agree": 2, "disagree": 0}, "on_each_pair's_order": {"agree": 1, "disagree": 0}}, "HSE06-D3(BJ) against r²SCAN+rVV10": {"on_each_member's_sign": {"agree": 2, "disagree": 0}, "on_each_pair's_order": {"agree": 1, "disagree": 0}, "mean_difference": 0.235, "mean_absolute_difference_as_percent_of_the_mean_size": 12.3, "mean_absolute_difference_in_changes_between_members_as_percent_of_their_mean_size": 1.3}, "rev-vdW-DF2 against r²SCAN+rVV10": {"on_each_member's_sign": {"agree": 2, "disagree": 0}, "on_each_pair's_order": {"agree": 1, "disagree": 0}, "mean_difference": 0.025, "mean_absolute_difference_as_percent_of_the_mean_size": 1.3, "mean_absolute_difference_in_changes_between_members_as_percent_of_their_mean_size": 6.7}, "CCSD(T) on a cluster against r²SCAN+rVV10": {"on_each_member's_sign": {"agree": 2, "disagree": 0}, "on_each_pair's_order": {"agree": 1, "disagree": 0}, "mean_difference": 0.37, "mean_absolute_difference_as_percent_of_the_mean_size": 19.3, "mean_absolute_difference_in_changes_between_members_as_percent_of_their_mean_size": 8.0}, "RPBE against r²SCAN+rVV10": {"on_each_member's_sign": {"agree": 2, "disagree": 0}, "on_each_pair's_order": {"agree": 1, "disagree": 0}, "mean_difference": 0.365, "mean_absolute_difference_as_percent_of_the_mean_size": 19.1, "mean_absolute_difference_in_changes_between_members_as_percent_of_their_mean_size": 1.3}, "ωB97M-V on a cluster against r²SCAN+rVV10": {"on_each_member's_sign": {"agree": 2, "disagree": 0}, "on_each_pair's_order": {"agree": 1, "disagree": 0}, "mean_difference": 0.245, "mean_absolute_difference_as_percent_of_the_mean_size": 12.8, "mean_absolute_difference_in_changes_between_members_as_percent_of_their_mean_size": 1.3}}}, {"quantity": "the saddle's energy from the gas, in eV", "methods_and_checks": ["Plane-wave PAW DFT on slabs in VASP 6.6.1, with no zero-point terms. A learned potential proposed the structures, r²SCAN+rVV10 converged them, and any other method is a single point on those. This sort of step missed our check against measurements. Against 4 measured apparent activation energies, of silanes with silica's OH and of water with Al–CH₃, with zero-point terms added, r²SCAN+rVV10 was off by 0.27 eV on average (31% of their mean size), and too low in 2. On the same structures the error was 0.26 eV (30%) in HSE06-D3(BJ), 0.28 eV (33%) in rev-vdW-DF2, 0.48 eV (56%) in RPBE. Of 5 differences over 0.3 eV between those cases, r²SCAN+rVV10 had the right sign in 3, and was off by 0.45 eV (55%) on average. One reference was measured in supercritical CO₂, and one is our slope through two measured rates. No barrier of a metal precursor, or on a nitride, was checked. As a rough test of energies, one molecule's ligand exchanges in r²SCAN+rVV10 released this share of a whole cycle's measured heat, which includes the film's condensation: 72% for Al₂O₃. These checks, and any counts of repeated searches, are from calculations in our DFT code, another code. On our DFT code's structures for 81 cases, VASP's barriers and energies differed from that code's by a mean 0.016 eV in r²SCAN+rVV10 (1.4% of their mean size), by 0.009 eV or less in HSE06-D3(BJ) and RPBE (under 1%), and by 0.031 eV in rev-vdW-DF2 (3%). In the 38 quickest of 64 cases that were repeated whole, r²SCAN+rVV10's values differed by a median 0.013 eV (1%). But three of those searches ended with another path or site, and had values up to fourfold, or 1.5 eV, apart. RPBE has no dispersion term, so can put a state that dispersion binds, as it does a large adsorbed molecule, far too high. The methods' agreement is therefore also counted without it. A value “on a cluster” is a hybrid's on the slab, corrected to the named method on a cluster that is cut from it, and so isn't independent of that hybrid's."], "members": [{"member": "Ge", "r²SCAN+rVV10": 1.59, "CCSD(T) on a cluster": 2.07, "HSE06-D3(BJ)": 1.84, "rev-vdW-DF2": 1.62, "RPBE": 2.33, "ωB97M-V on a cluster": 1.92}, {"member": "Sn", "note": "Its own record lists a doubt.", "r²SCAN+rVV10": 0.85, "CCSD(T) on a cluster": 1.28, "HSE06-D3(BJ)": 1.11, "rev-vdW-DF2": 0.94, "RPBE": 1.59, "ωB97M-V on a cluster": 1.18}], "agreement": {"margin": 0.03, "all methods but CCSD(T) on a cluster and RPBE and ωB97M-V on a cluster": {"on_each_member's_sign": {"agree": 2, "disagree": 0}, "on_each_pair's_order": {"agree": 1, "disagree": 0}}, "all methods": {"on_each_member's_sign": {"agree": 2, "disagree": 0}, "on_each_pair's_order": {"agree": 1, "disagree": 0}}, "HSE06-D3(BJ) against r²SCAN+rVV10": {"on_each_member's_sign": {"agree": 2, "disagree": 0}, "on_each_pair's_order": {"agree": 1, "disagree": 0}, "mean_difference": 0.255, "mean_absolute_difference_as_percent_of_the_mean_size": 20.9, "mean_absolute_difference_in_changes_between_members_as_percent_of_their_mean_size": 1.4}, "rev-vdW-DF2 against r²SCAN+rVV10": {"on_each_member's_sign": {"agree": 2, "disagree": 0}, "on_each_pair's_order": {"agree": 1, "disagree": 0}, "mean_difference": 0.06, "mean_absolute_difference_as_percent_of_the_mean_size": 4.9, "mean_absolute_difference_in_changes_between_members_as_percent_of_their_mean_size": 8.1}, "CCSD(T) on a cluster against r²SCAN+rVV10": {"on_each_member's_sign": {"agree": 2, "disagree": 0}, "on_each_pair's_order": {"agree": 1, "disagree": 0}, "mean_difference": 0.455, "mean_absolute_difference_as_percent_of_the_mean_size": 37.3, "mean_absolute_difference_in_changes_between_members_as_percent_of_their_mean_size": 6.8}, "RPBE against r²SCAN+rVV10": {"on_each_member's_sign": {"agree": 2, "disagree": 0}, "on_each_pair's_order": {"agree": 1, "disagree": 0}, "mean_difference": 0.74, "mean_absolute_difference_as_percent_of_the_mean_size": 60.7, "mean_absolute_difference_in_changes_between_members_as_percent_of_their_mean_size": 0.0}, "ωB97M-V on a cluster against r²SCAN+rVV10": {"on_each_member's_sign": {"agree": 2, "disagree": 0}, "on_each_pair's_order": {"agree": 1, "disagree": 0}, "mean_difference": 0.33, "mean_absolute_difference_as_percent_of_the_mean_size": 27.0, "mean_absolute_difference_in_changes_between_members_as_percent_of_their_mean_size": 0.0}}}, {"quantity": "the adsorption energy, in eV", "methods_and_checks": ["Plane-wave PAW DFT on slabs in VASP 6.6.1, with no zero-point terms. A learned potential proposed the structures, r²SCAN+rVV10 converged them, and any other method is a single point on those. This sort of step missed our check against measurements. Against 4 measured apparent activation energies, of silanes with silica's OH and of water with Al–CH₃, with zero-point terms added, r²SCAN+rVV10 was off by 0.27 eV on average (31% of their mean size), and too low in 2. On the same structures the error was 0.26 eV (30%) in HSE06-D3(BJ), 0.28 eV (33%) in rev-vdW-DF2, 0.48 eV (56%) in RPBE. Of 5 differences over 0.3 eV between those cases, r²SCAN+rVV10 had the right sign in 3, and was off by 0.45 eV (55%) on average. One reference was measured in supercritical CO₂, and one is our slope through two measured rates. No barrier of a metal precursor, or on a nitride, was checked. As a rough test of energies, one molecule's ligand exchanges in r²SCAN+rVV10 released this share of a whole cycle's measured heat, which includes the film's condensation: 72% for Al₂O₃. These checks, and any counts of repeated searches, are from calculations in our DFT code, another code. On our DFT code's structures for 81 cases, VASP's barriers and energies differed from that code's by a mean 0.016 eV in r²SCAN+rVV10 (1.4% of their mean size), by 0.009 eV or less in HSE06-D3(BJ) and RPBE (under 1%), and by 0.031 eV in rev-vdW-DF2 (3%). In the 38 quickest of 64 cases that were repeated whole, r²SCAN+rVV10's values differed by a median 0.013 eV (1%). But three of those searches ended with another path or site, and had values up to fourfold, or 1.5 eV, apart. RPBE has no dispersion term, so can put a state that dispersion binds, as it does a large adsorbed molecule, far too high. The methods' agreement is therefore also counted without it. A value “on a cluster” is a hybrid's on the slab, corrected to the named method on a cluster that is cut from it, and so isn't independent of that hybrid's."], "members": [{"member": "Ge", "r²SCAN+rVV10": -0.7, "CCSD(T) on a cluster": -0.61, "HSE06-D3(BJ)": -0.68, "rev-vdW-DF2": -0.67, "RPBE": -0.33, "ωB97M-V on a cluster": -0.62}, {"member": "Sn", "note": "Its own record lists a doubt.", "r²SCAN+rVV10": -0.69, "CCSD(T) on a cluster": -0.6, "HSE06-D3(BJ)": -0.67, "rev-vdW-DF2": -0.65, "RPBE": -0.31, "ωB97M-V on a cluster": -0.6}], "agreement": {"margin": 0.03, "all methods but CCSD(T) on a cluster and RPBE and ωB97M-V on a cluster": {"on_each_member's_sign": {"agree": 2, "disagree": 0}, "on_each_pair's_order": {"agree": 0, "disagree": 0, "too_close_to_tell": 1}}, "all methods": {"on_each_member's_sign": {"agree": 2, "disagree": 0}, "on_each_pair's_order": {"agree": 0, "disagree": 0, "too_close_to_tell": 1}}, "HSE06-D3(BJ) against r²SCAN+rVV10": {"on_each_member's_sign": {"agree": 2, "disagree": 0}, "on_each_pair's_order": {"agree": 0, "disagree": 0, "too_close_to_tell": 1}, "mean_difference": 0.02, "mean_absolute_difference_as_percent_of_the_mean_size": 2.9, "mean_absolute_difference_in_changes_between_members_as_percent_of_their_mean_size": null}, "rev-vdW-DF2 against r²SCAN+rVV10": {"on_each_member's_sign": {"agree": 2, "disagree": 0}, "on_each_pair's_order": {"agree": 0, "disagree": 0, "too_close_to_tell": 1}, "mean_difference": 0.035, "mean_absolute_difference_as_percent_of_the_mean_size": 5.0, "mean_absolute_difference_in_changes_between_members_as_percent_of_their_mean_size": null}, "CCSD(T) on a cluster against r²SCAN+rVV10": {"on_each_member's_sign": {"agree": 2, "disagree": 0}, "on_each_pair's_order": {"agree": 0, "disagree": 0, "too_close_to_tell": 1}, "mean_difference": 0.09, "mean_absolute_difference_as_percent_of_the_mean_size": 12.9, "mean_absolute_difference_in_changes_between_members_as_percent_of_their_mean_size": null}, "RPBE against r²SCAN+rVV10": {"on_each_member's_sign": {"agree": 2, "disagree": 0}, "on_each_pair's_order": {"agree": 0, "disagree": 0, "too_close_to_tell": 1}, "mean_difference": 0.375, "mean_absolute_difference_as_percent_of_the_mean_size": 54.0, "mean_absolute_difference_in_changes_between_members_as_percent_of_their_mean_size": null}, "ωB97M-V on a cluster against r²SCAN+rVV10": {"on_each_member's_sign": {"agree": 2, "disagree": 0}, "on_each_pair's_order": {"agree": 0, "disagree": 0, "too_close_to_tell": 1}, "mean_difference": 0.085, "mean_absolute_difference_as_percent_of_the_mean_size": 12.2, "mean_absolute_difference_in_changes_between_members_as_percent_of_their_mean_size": null}}}, {"quantity": "the reaction energy, in eV", "methods_and_checks": ["Plane-wave PAW DFT on slabs in VASP 6.6.1, with no zero-point terms. A learned potential proposed the structures, r²SCAN+rVV10 converged them, and any other method is a single point on those. This sort of step missed our check against measurements. Against 4 measured apparent activation energies, of silanes with silica's OH and of water with Al–CH₃, with zero-point terms added, r²SCAN+rVV10 was off by 0.27 eV on average (31% of their mean size), and too low in 2. On the same structures the error was 0.26 eV (30%) in HSE06-D3(BJ), 0.28 eV (33%) in rev-vdW-DF2, 0.48 eV (56%) in RPBE. Of 5 differences over 0.3 eV between those cases, r²SCAN+rVV10 had the right sign in 3, and was off by 0.45 eV (55%) on average. One reference was measured in supercritical CO₂, and one is our slope through two measured rates. No barrier of a metal precursor, or on a nitride, was checked. As a rough test of energies, one molecule's ligand exchanges in r²SCAN+rVV10 released this share of a whole cycle's measured heat, which includes the film's condensation: 72% for Al₂O₃. These checks, and any counts of repeated searches, are from calculations in our DFT code, another code. On our DFT code's structures for 81 cases, VASP's barriers and energies differed from that code's by a mean 0.016 eV in r²SCAN+rVV10 (1.4% of their mean size), by 0.009 eV or less in HSE06-D3(BJ) and RPBE (under 1%), and by 0.031 eV in rev-vdW-DF2 (3%). In the 38 quickest of 64 cases that were repeated whole, r²SCAN+rVV10's values differed by a median 0.013 eV (1%). But three of those searches ended with another path or site, and had values up to fourfold, or 1.5 eV, apart. RPBE has no dispersion term, so can put a state that dispersion binds, as it does a large adsorbed molecule, far too high. The methods' agreement is therefore also counted without it. A value “on a cluster” is a hybrid's on the slab, corrected to the named method on a cluster that is cut from it, and so isn't independent of that hybrid's."], "members": [{"member": "Ge", "r²SCAN+rVV10": -0.63, "CCSD(T) on a cluster": -0.58, "HSE06-D3(BJ)": -0.6, "rev-vdW-DF2": -0.61, "RPBE": -0.58, "ωB97M-V on a cluster": -0.58}, {"member": "Sn", "note": "Its own record lists a doubt.", "r²SCAN+rVV10": -0.61, "CCSD(T) on a cluster": -0.51, "HSE06-D3(BJ)": -0.53, "rev-vdW-DF2": -0.57, "RPBE": -0.56, "ωB97M-V on a cluster": -0.51}], "agreement": {"margin": 0.03, "all methods but CCSD(T) on a cluster and RPBE and ωB97M-V on a cluster": {"on_each_member's_sign": {"agree": 2, "disagree": 0}, "on_each_pair's_order": {"agree": 0, "disagree": 0, "too_close_to_tell": 1}}, "all methods": {"on_each_member's_sign": {"agree": 2, "disagree": 0}, "on_each_pair's_order": {"agree": 0, "disagree": 0, "too_close_to_tell": 1}}, "HSE06-D3(BJ) against r²SCAN+rVV10": {"on_each_member's_sign": {"agree": 2, "disagree": 0}, "on_each_pair's_order": {"agree": 0, "disagree": 0, "too_close_to_tell": 1}, "mean_difference": 0.055, "mean_absolute_difference_as_percent_of_the_mean_size": 8.9, "mean_absolute_difference_in_changes_between_members_as_percent_of_their_mean_size": null}, "rev-vdW-DF2 against r²SCAN+rVV10": {"on_each_member's_sign": {"agree": 2, "disagree": 0}, "on_each_pair's_order": {"agree": 0, "disagree": 0, "too_close_to_tell": 1}, "mean_difference": 0.03, "mean_absolute_difference_as_percent_of_the_mean_size": 4.8, "mean_absolute_difference_in_changes_between_members_as_percent_of_their_mean_size": null}, "CCSD(T) on a cluster against r²SCAN+rVV10": {"on_each_member's_sign": {"agree": 2, "disagree": 0}, "on_each_pair's_order": {"agree": 0, "disagree": 0, "too_close_to_tell": 1}, "mean_difference": 0.075, "mean_absolute_difference_as_percent_of_the_mean_size": 12.1, "mean_absolute_difference_in_changes_between_members_as_percent_of_their_mean_size": null}, "RPBE against r²SCAN+rVV10": {"on_each_member's_sign": {"agree": 2, "disagree": 0}, "on_each_pair's_order": {"agree": 0, "disagree": 0, "too_close_to_tell": 1}, "mean_difference": 0.05, "mean_absolute_difference_as_percent_of_the_mean_size": 8.1, "mean_absolute_difference_in_changes_between_members_as_percent_of_their_mean_size": null}, "ωB97M-V on a cluster against r²SCAN+rVV10": {"on_each_member's_sign": {"agree": 2, "disagree": 0}, "on_each_pair's_order": {"agree": 0, "disagree": 0, "too_close_to_tell": 1}, "mean_difference": 0.075, "mean_absolute_difference_as_percent_of_the_mean_size": 12.1, "mean_absolute_difference_in_changes_between_members_as_percent_of_their_mean_size": null}}}]}